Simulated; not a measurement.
{"property": "migration barrier of a dopant or an impurity", "host": "SiC", "host_structure": "3C", "guest": "Na", "defect": "interstitial Na", "charge": 1, "unpaired_electrons": 0, "choice_of_charge": "Only this charge was tried. It needn't be the stable one at a given Fermi level.", "definition": "The highest point of the lowest path that was found on which the guest can travel without end in at least one direction, counted from the defect's lowest form (a form is a relaxed local minimum), at a fixed charge and spin. As for diffusion in equilibrium, the path needn't pass through that form, though a guest that starts there has to get out of it first. The guest may take a host atom's site while that atom stays beside it (within 3.3 Å for the lowest form, unless the path has a lower one, and about 4.7 Å on the way, or 0.3 Å more in the larger cell). It leaves out the energy to form the defect, and any trapping at others.", "method": "Plane-wave PAW DFT in our DFT code, on the host's r²SCAN lattice, with the supercell fixed and all atoms free. Forms were relaxed from many starts and joined by climbing-image elastic bands, in r²SCAN at 420 eV, in 128 sites with one mean-value k-point. The search then went on from its low forms and hops in 250 sites with one mean-value k-point. In all it took 50 relaxations and 18 bands in r²SCAN. r²SCAN's barrier is from single points on the deciding structures, at 520 eV with 2×2×2 k-points. HSE06's adds to each of those the change from r²SCAN to HSE06 in the 128-site cell, where both relaxed the forms and the bands. HSE06 had no search of its own. The barrier has no spin polarisation. Single points at 420 eV, with the searches' k-points, then tested the lowest form and the highest saddle against r²SCAN's triplet and, if that lay under 2.5 eV above, against a start with opposite spins. Warnings about magnetism can come from those. A charged cell has a uniform background, and no correction, which would nearly cancel in a barrier. There is no zero-point, thermal, spin–orbit or added dispersion term.", "known_errors": "Against measured barriers of interstitials, r²SCAN missed 13 in covalent semiconductors, mostly silicon, by 0.11 eV on average (at worst 0.75 too low); 5 of H, Li and He in TiO₂, SnO₂ and In₂O₃ by 0.42 eV on average (at worst 1.15 too low); and 10 loosely measured ones, most in nitrides, by 0.43 eV on average (at worst 1.15 too low). HSE06 did about as well. None was of a halogen or in HfO₂, ZrO₂ or Al₂O₃, and a measured barrier can include trapping or be along a harder direction. The search can miss a lower form or path. A second one, with other random starts and twice the effort, moved 3 of 97 barriers by over 0.1 eV. VASP, on the same structures, came within 0.02 eV of 18 r²SCAN barriers of closed-shell defects in hosts with a gap, on average, and 0.11 at worst.", "migration_barrier_eV": {"r2SCAN": 1.96, "HSE06": 1.97}, "r2SCAN_barrier_is_for_travel": "in all three dimensions", "directions": {"about": "These are r²SCAN's as relaxed, and those by extent count from form A. Directions and planes are in the conventional cell, and stand for their equivalents, which together may span more dimensions than one path does. All but the lowest had a lighter search, and so are upper bounds.", "r2SCAN_barriers_by_extent_of_travel_eV": {"in all three dimensions": 1.96}}, "path": {"about": "Structures and energies here are r²SCAN's as relaxed, before the final single points, and energies count from form A. A letter stands for all of a form's copies by symmetry, and a hop may be taken either way. Up to five of the lowest forms are listed, with those on the path. Other atoms than those named may lie well off their sites.", "forms": {"A": {"r2SCAN_energy_eV": 0.0, "is": "Na between the sites. Nearest to the guest are 4 C at 1.99 Å and 6 Si at 2.32 Å."}, "B": {"r2SCAN_energy_eV": 0.43, "is": "Na between the sites. Nearest to the guest are 4 Si at 2.11 Å and 6 C at 2.21 to 2.22 Å."}}, "hops": [{"hop": 1, "between": ["B", "A"], "largest_moves": "Na by 1.9 Å", "r2SCAN_energies_along_it_eV": [0.43, 1.0, 1.96, 0.82, 0.0], "is_the_highest": true}], "a_sequence_of_hops_that_repeats": [1, 1], "at_the_highest_saddle": "Nearest to the guest are 3 C at 1.98 Å and 3 Si at 2.10 Å."}, "r2SCAN_as_relaxed_by_sites_in_the_supercell_eV": {"128": 2.0, "250": 1.96, "128, for the larger cell's form and saddle": 2.0}, "structures": {"about": "The cells are the host's r²SCAN ones. The atoms are those within 4.5 Å of the guest, in Å from it, as r²SCAN relaxed them. The saddle needn't lie beside the lowest form.", "space_group": "F-43m (216)", "conventional_cell_ang": [[4.356, 0.0, 0.0], [0.0, 4.356, 0.0], [0.0, 0.0, 4.356]], "supercell_ang": [[0.0, 10.891, 10.891], [10.891, 0.0, 10.891], [10.891, 10.891, 0.0]], "lowest_form": ["Na 0.00 0.00 0.00", "C -1.15 -1.15 -1.15", "C 1.15 -1.15 1.15", "C -1.15 1.15 1.15", "C 1.15 1.15 -1.15", "Si -2.32 0.00 0.00", "Si 0.00 0.00 -2.32", "Si 0.00 2.32 0.00", "Si 0.00 0.00 2.32", "Si 0.00 -2.32 0.00", "Si 2.32 0.00 0.00", "C -1.11 1.11 -3.30", "C 1.11 -1.11 -3.30", "C -3.30 1.11 -1.11", "C 1.11 3.30 1.11", "C -1.11 3.30 -1.11", "C 1.11 -3.30 -1.11", "C 3.30 1.11 1.11", "C 1.11 1.11 3.30", "C -3.30 -1.11 1.11", "C 3.30 -1.11 -1.11", "C -1.11 -1.11 3.30", "C -1.11 -3.30 1.11", "Si -2.19 2.19 -2.18", "Si 2.19 -2.19 -2.18", "Si 2.19 2.18 2.19", "Si -2.19 -2.19 2.19", "Si -2.21 -2.21 -2.21", "Si 2.21 -2.21 2.21", "Si 2.21 2.21 -2.21", "Si -2.21 2.21 2.21"], "highest_saddle": ["Na 0.00 0.00 0.00", "C -1.79 0.59 0.59", "C 0.59 -1.79 0.60", "C 0.59 0.60 -1.79", "Si -0.66 -0.66 1.88", "Si -0.66 1.88 -0.66", "Si 1.88 -0.66 -0.66", "C -1.61 -1.61 -1.61", "Si 1.61 1.61 1.61", "C 0.52 0.52 2.73", "C 0.52 2.73 0.52", "C 2.73 0.52 0.52", "Si -2.77 -0.54 -0.54", "Si -0.53 -2.77 -0.54", "Si -0.53 -0.54 -2.77", "Si -2.80 1.66 1.66", "Si 1.67 -2.80 1.67", "Si 1.67 1.67 -2.80", "C 2.82 -1.73 -1.73", "C -1.73 2.82 -1.73", "C -1.73 -1.73 2.82", "Si -0.57 1.63 3.82", "Si -0.57 3.82 1.63", "Si 1.63 -0.57 3.82", "Si 1.63 3.82 -0.57", "Si 3.82 -0.57 1.63", "Si 3.82 1.63 -0.57", "C -1.66 2.73 2.73", "C 2.73 -1.66 2.73", "C 2.73 2.73 -1.66", "C 0.55 -3.83 -1.65", "C 0.55 -1.65 -3.83", "C -1.65 -3.83 0.55", "C -3.83 0.55 -1.65", "C -3.83 -1.65 0.55", "C -1.65 0.55 -3.83", "Si -2.76 1.63 -2.77", "Si -2.76 -2.77 1.63", "Si 1.63 -2.76 -2.76"]}, "warnings_in_any_run_including_those_set_aside": {"cutoff_below_recommended": "The cutoff of 420 eV is below the recommended 500 eV.", "neb_end_point": "The last end point is at least 0.389 eV higher than another geometry on the same side of the energy maximum, so the barrier from this end point is underestimated.", "lost_moment": "An atom or the cell lost its initial magnetic moment."}, "run_times": ["a first look at one charge, with several r²SCAN relaxations side by side, in our DFT code (129 atoms): 85 s on 16 vCPUs (AMD EPYC).", "a stretch of the search, which is many r²SCAN relaxations and elastic bands, in our DFT code, 2 runs (129 to 251 atoms): 614 to 1,443 s each on 16 vCPUs (AMD EPYC).", "r²SCAN single point, in our DFT code, 2 runs (129 atoms): 21 to 22 s each on 16 vCPUs (AMD EPYC).", "r²SCAN single point, at the higher cutoff and on the finer mesh, in our DFT code, 2 runs (251 atoms): 110 to 140 s each on 16 vCPUs (AMD EPYC).", "relaxations in r²SCAN and then in HSE06, in our DFT code (129 atoms): 84 s on 16 vCPUs (AMD EPYC).", "elastic bands in r²SCAN and then in HSE06, with their ends' relaxations, in our DFT code (129 atoms): 250 s on 16 vCPUs (AMD EPYC).", "HSE06 single point, in our DFT code (129 atoms): 56 s on 16 vCPUs (AMD EPYC).", "r²SCAN single points that test a closed shell against spin-polarised states, in our DFT code (251 atoms): 231 s on 16 vCPUs (AMD EPYC).", "r²SCAN and HSE06 single points that test a closed shell against spin-polarised states, in our DFT code, 2 runs (129 atoms): 322 to 370 s each on 16 vCPUs (AMD EPYC)."]}